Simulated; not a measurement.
{"material": "amorphous Ta₅₇Hf₄₃ oxide", "family": "optical oxide films and glasses", "design": {"base": "Hf", "second": "Ta", "second_percent": 57, "third": null, "third_percent": 0, "fourth": null, "fourth_percent": 0}, "nominal_atomic_percent": {"Hf": 13.09, "O": 69.56, "Ta": 17.35}, "method": "One cell of this glass, which learned potentials quenched from the melt and DFT then relaxed. One cell's values scatter about the glass's. Springs kept the hot anions from pairing. So fast a quench leaves more disorder than a real glass has, and the composition may really crystallise or unmix. VASP then calculated the cells in r²SCAN+rVV10 at one k-point, without spin. A cell counts as relaxed if no force is over 0.15 eV/Å. A learned potential proposes how the ions follow a strain or a field, and directions in which it slides are pinned. That can leave one cell's modulus a fifth too high. The moduli are Voigt's averages, an upper bound. Neighbours are counted within 1.32 times the cation's usual distance to its three nearest anions, and their means are over the cations. The mean bond length averages each kind of bond's median. The formation energy is from the elements' crystals and molecules, whose runs had their own cutoff and k-meshes, with no correction. The electrons' responses are plain r²SCAN's. The spectrum is of independent electrons on a finer mesh, with the empty bands raised by HSE06's shift. Tauc's line is fitted where α is 30,000 to 200,000 per cm, and no gap is given where it ends well below the cells' lowest transitions. The index is at 633 nm, from ε∞ in a finite field, with that spectrum's dispersion.", "check_against_measurements": {"summary": "Against measurements on dense films and bulk glasses of oxides and oxynitrides, this method's mean error, and its root-mean-square error in a change, were: density 1% low and 5% (45 cases); Young's modulus 18% low and 21% (29 cases); index 1% high and 3% (34 cases); dielectric constant κ 3% low and 37% (76 cases); Tauc gap 13% low and 23% (31 cases, and 1 with no value). Over amorphous materials of all sorts, they were 1% high and 2% for 50 bond lengths, and 1% high and 13% for 53 coordination numbers. No formation energy or thermal conductivity was compared.", "properties": {"density": {"bar": "met", "least_change_taken_as_resolved": "12%"}, "Young's modulus": {"bar": "missed, with an error in a change of 21% (23% among films), against a bar of 11% and 64% for predicting no change", "least_change_taken_as_resolved": "26%"}, "refractive index": {"bar": "missed, with an error in a change of 4.1% among films, against a bar of 3.5% and 19% for predicting no change", "least_change_taken_as_resolved": "7%"}, "dielectric constant κ": {"bar": "missed, with an error in a change of 37% (45% among films), against a bar of 15% and 90% for predicting no change", "least_change_taken_as_resolved": "57%"}, "Tauc gap": {"bar": "missed, with an error in a change of 23%, against a bar of 9% and 39% for predicting no change", "least_change_taken_as_resolved": "26%"}, "mean bond length": {"bar": "missed, with an error in a change of 2.7% among films, against a bar of 2% and 22% for predicting no change", "least_change_taken_as_resolved": "4%"}, "mean coordination number": {"bar": "missed, with an error in a change of 13% (15% among films), against a bar of 10% and 69% for predicting no change", "least_change_taken_as_resolved": "17%"}}}, "atoms_in_the_cell": {"Hf": 13, "O": 71, "Ta": 18}, "density_g_per_cm3": 8.077, "youngs_modulus_gpa": 114.913, "mean_coordination": 5.806, "mean_bond_length_angstrom": 2.021, "formation_energy_ev_per_atom": -3.279, "bulk_modulus_gpa": 80.437, "shear_modulus_gpa": 45.532, "failures": [], "structure_from_the_learned_potential": {"cubic_cell_side_angstrom": 11.271, "positions_angstrom": {"Hf": [[9.407, 6.571, 1.002], [0.453, 7.533, 9.954], [1.418, 4.409, 0.075], [6.446, 0.537, 2.202], [6.733, 8.562, 0.04], [4.277, 10.324, 9.197], [2.952, 0.789, 1.353], [3.52, 8.859, 0.884], [2.079, 2.196, 9.266], [9.814, 8.922, 6.783], [7.313, 0.28, 10.216], [0.092, 9.875, 0.498], [10.224, 4.425, 7.069]], "O": [[2.824, 9.44, 7.817], [0.672, 8.834, 6.859], [4.538, 4.489, 2.417], [2.491, 2.218, 11.269], [0.858, 4.841, 7.415], [2.504, 2.781, 7.294], [3.835, 10.268, 2.366], [7.949, 8.055, 7.485], [7.485, 5.902, 3.567], [10.26, 8.201, 0.124], [7.697, 9.644, 9.998], [6.809, 3.219, 7.387], [1.762, 5.331, 3.687], [8.273, 1.394, 5.569], [10.577, 0.75, 3.756], [6.064, 6.884, 6.173], [10.495, 9.953, 4.991], [9.456, 7.559, 5.203], [6.827, 5.732, 8.367], [4.368, 4.886, 7.322], [1.964, 9.483, 4.595], [4.732, 6.586, 3.741], [3.29, 10.702, 11.203], [2.346, 0.558, 3.738], [4.81, 8.741, 10.434], [5.553, 9.539, 7.679], [4.302, 9.058, 5.448], [0.586, 9.604, 9.627], [4.658, 1.673, 2.146], [0.396, 0.988, 9.095], [1.091, 0.03, 1.641], [0.325, 3.196, 10.0], [10.757, 5.003, 5.133], [10.207, 7.584, 8.478], [1.174, 0.427, 6.364], [5.286, 7.814, 1.473], [5.436, 0.5, 9.785], [5.921, 4.162, 4.974], [9.916, 2.553, 7.32], [3.75, 0.46, 5.889], [10.19, 6.054, 2.775], [6.451, 10.427, 0.802], [6.976, 2.574, 2.951], [8.093, 9.923, 5.878], [9.441, 5.084, 8.763], [8.119, 11.035, 3.063], [10.014, 2.51, 0.742], [11.236, 5.841, 11.129], [2.751, 7.801, 2.48], [8.341, 4.735, 0.983], [2.76, 5.624, 0.882], [7.437, 0.355, 8.109], [10.299, 10.622, 7.677], [2.716, 0.364, 8.752], [11.105, 9.384, 2.467], [2.65, 4.23, 9.552], [0.96, 2.763, 4.693], [7.83, 7.748, 1.695], [0.895, 3.633, 1.834], [1.652, 8.458, 0.193], [7.985, 6.943, 10.577], [8.447, 5.117, 6.136], [3.661, 2.78, 4.565], [10.074, 0.023, 11.024], [7.544, 1.567, 0.727], [2.674, 6.71, 6.415], [9.649, 3.498, 3.216], [6.56, 8.703, 4.244], [5.618, 0.058, 4.052], [8.619, 1.966, 9.518], [2.073, 6.744, 9.058]], "Ta": [[3.94, 10.626, 4.337], [8.506, 3.081, 1.736], [6.312, 7.332, 3.076], [3.163, 6.037, 2.685], [0.287, 4.03, 3.559], [9.162, 5.953, 4.478], [6.111, 4.984, 6.695], [2.492, 8.518, 6.22], [5.141, 3.194, 3.51], [8.393, 6.628, 8.795], [0.597, 10.628, 3.609], [2.548, 5.317, 7.944], [0.924, 10.633, 8.016], [10.288, 1.749, 10.306], [2.381, 1.789, 5.703], [6.474, 8.733, 6.307], [9.017, 11.209, 4.63], [8.091, 1.889, 7.406]]}}, "structure_relaxed_by_dft": {"cubic_cell_side_angstrom": 11.134, "positions_angstrom": {"Hf": [[9.262, 6.361, 0.999], [0.434, 7.383, 9.824], [1.453, 4.333, 0.093], [6.244, 0.387, 2.104], [6.578, 8.151, 0.169], [4.264, 10.147, 9.11], [2.901, 0.795, 1.312], [3.4, 8.703, 0.847], [2.129, 2.21, 9.142], [9.701, 8.931, 6.616], [7.459, 11.062, 10.132], [11.043, 9.772, 0.361], [10.029, 4.427, 7.211]], "O": [[2.785, 9.317, 7.705], [0.662, 8.776, 6.707], [4.561, 4.558, 2.38], [2.49, 2.25, 11.129], [0.782, 4.888, 7.434], [2.516, 2.933, 7.189], [4.115, 10.209, 2.229], [7.867, 8.129, 7.252], [7.368, 5.701, 3.59], [9.994, 8.043, 0.03], [7.604, 8.949, 9.722], [6.634, 3.189, 7.433], [1.685, 5.313, 3.655], [8.428, 1.589, 5.652], [10.537, 0.815, 3.594], [6.171, 6.862, 5.83], [10.377, 9.919, 4.857], [9.365, 7.468, 5.12], [6.795, 5.989, 8.208], [4.404, 5.004, 7.287], [1.953, 9.426, 4.485], [4.525, 6.533, 3.904], [3.198, 10.535, 11.033], [2.358, 0.537, 3.513], [4.696, 8.51, 10.37], [5.476, 9.397, 7.581], [4.273, 8.98, 5.364], [0.575, 9.461, 9.484], [4.599, 1.713, 2.015], [0.519, 0.911, 9.131], [1.029, 11.11, 1.476], [0.343, 3.228, 9.78], [10.547, 4.803, 5.191], [10.074, 7.718, 8.354], [1.162, 0.519, 6.315], [5.127, 7.502, 1.566], [5.552, 0.278, 9.784], [5.832, 4.092, 4.968], [9.777, 2.543, 7.812], [3.667, 0.471, 5.796], [10.101, 5.777, 2.805], [6.672, 10.054, 0.766], [6.884, 2.498, 2.886], [7.979, 9.956, 5.666], [9.31, 5.393, 8.729], [8.019, 11.114, 3.015], [9.928, 2.343, 0.569], [11.089, 5.732, 11.055], [2.652, 7.809, 2.526], [8.27, 4.522, 0.999], [2.716, 5.662, 0.847], [7.421, 0.161, 7.984], [10.2, 10.608, 7.558], [2.818, 0.415, 8.585], [10.828, 9.251, 2.336], [2.699, 4.213, 9.473], [0.93, 2.738, 4.654], [7.709, 7.513, 1.824], [0.933, 3.506, 1.829], [1.519, 8.332, 0.205], [7.75, 6.569, 10.645], [8.281, 4.966, 6.135], [3.601, 2.761, 4.434], [9.684, 11.1, 10.596], [7.407, 1.363, 0.713], [2.587, 6.598, 6.267], [9.552, 3.249, 3.149], [6.41, 8.773, 4.04], [5.566, 0.267, 4.075], [8.221, 1.898, 9.528], [2.122, 6.72, 8.965]], "Ta": [[3.926, 10.55, 4.242], [8.419, 2.841, 1.669], [6.166, 7.152, 3.217], [3.099, 6.024, 2.682], [0.218, 3.995, 3.491], [9.032, 5.823, 4.493], [6.166, 4.983, 6.653], [2.465, 8.41, 6.086], [5.129, 3.191, 3.431], [8.238, 7.021, 8.842], [0.577, 10.47, 3.433], [2.556, 5.277, 7.846], [0.982, 10.518, 7.904], [10.098, 1.813, 9.913], [2.359, 1.879, 5.63], [6.393, 8.746, 6.112], [8.965, 0.14, 4.552], [7.917, 1.836, 7.496]]}}, "run_times": ["melt and quench on the learned potential PET-MAD-S 1.6 (with VASP's single points, to correct its pressure), 3 runs (102 atoms): 6,448 to 11,644 s each on 4 vCPUs (AMD EPYC).", "r²SCAN+rVV10 relaxation in VASP, 6 runs (98 to 102 atoms): 469 to 3,052 s each on 16 vCPUs (AMD EPYC, Intel Xeon).", "r²SCAN response to a field in VASP, 4 runs (98 to 102 atoms): 1,557 to 2,484 s each on 16 vCPUs (AMD EPYC, Intel Xeon).", "r²SCAN response to a field in VASP (again, by damped steps, as the Born charges had missed their sum rule) (102 atoms): 4,339 s on 16 vCPUs (AMD EPYC).", "r²SCAN+rVV10 force constants in VASP, 4 runs (98 to 102 atoms): 598 to 885 s each on 16 vCPUs (AMD EPYC, Intel Xeon).", "r²SCAN+rVV10 elastic constants in VASP, 6 runs (98 to 102 atoms): 880 to 1,564 s each on 16 vCPUs (AMD EPYC).", "HSE06 levels in VASP, 4 runs (98 to 102 atoms): 168 to 384 s each on 16 vCPUs (AMD EPYC, Intel Xeon).", "r²SCAN optical spectrum in VASP, 4 runs (98 to 102 atoms): 570 to 826 s each on 16 vCPUs (AMD EPYC, Intel Xeon).", "melt and quench on the learned potential PET-MAD-S 1.6, 3 runs (98 to 102 atoms): 4,179 to 4,637 s each on 4 vCPUs (Intel Xeon)."]}